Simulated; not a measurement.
{"formula": "Ca2IrPdP2", "space_group": "Pmc2_1", "property": "relaxed structure and formation energy", "method": {"name": "r²SCAN", "program": "dft", "known_error": "On compounds other than oxides and halides in our tests, it missed measured formation enthalpies by 0.06 eV per atom and volumes by 1.6% on average. Its competing phases and elements may have used any of our builds. Put on one zero, their energies agreed within 0.13 meV per atom in nine of ten, but about one magnetic run in fifty ended in another state."}, "notes": ["A learned potential took the relaxation's first steps, and DFT finished it. No distortion of lower symmetry was looked for, except any that an order of spins or orbitals brings, so the crystal may be unstable against one.", "The values with spin–orbit coupling rest on a further run, with no atom moved. All the others leave it out.", "The hull is built from a list of measured and predicted phases of these elements, in the same method. Most of those were relaxed by a learned potential and then loosely by DFT, which in a few left the potential's cell as it was.", "In our tests the cohesive energies of 22 transition metals missed by 0.4 eV per atom on average, and a compound carries its elements' errors in proportion.", "The states at the Fermi level are averaged over about 0.1 eV.", "A label such as Ca1 counts that element's sites, in the structure's order.", "Our list of phases has no other structure of this formula, so none was compared."], "values": {"formation_energy_eV_per_atom": -1.075, "energy_above_hull_meV_per_atom": 58, "cohesive_energy_eV_per_atom": 4.77, "band_gap_eV": 0.0, "states_at_fermi_level_per_eV_per_atom": 0.62, "unenhanced_sommerfeld_coefficient_mJ_per_K2_per_mol_of_atoms": 1.46, "density_g_per_cm3": 6.22, "volume_Å3_per_atom": 19.6, "magnetic_order": "none", "formation_energy_with_spin_orbit_eV_per_atom": -1.069, "band_gap_with_spin_orbit_eV": 0.0, "states_at_fermi_level_with_spin_orbit_per_eV_per_atom": 0.59, "dimensions_of_bonding": 3, "is_polar": true, "nearest_neighbours_Å": {"Ir–P": 2.23, "Pd–P": 2.29, "Ca–P": 2.95}, "neighbours": {"Ca1": "4 P (2 at 2.95 and 2 at 3.07 Å), 2 Pd at 3.01 Å and 2 Ir at 3.04 Å", "Ca2": "6 P (2 at 2.96, 2 at 3.09 and 2 at 3.14 Å) [CaP₆ trigonal prism]", "Ir": "3 P (1 at 2.23, 1 at 2.36 and 1 at 2.40 Å) and 1 Pd at 3.01 Å [IrP₃, flat, with angles of 104, 111 and 145°]", "Pd": "3 P (1 at 2.29, 1 at 2.32 and 1 at 2.44 Å), 2 Ca at 3.01 Å and 1 Ir at 3.01 Å", "P1": "2 Ir at 2.36 and 2.40 Å, 1 Pd at 2.44 Å and 6 Ca (2 at 2.95, 2 at 3.07 and 2 at 3.14 Å)", "P2": "1 Ir at 2.23 Å, 2 Pd at 2.29 and 2.32 Å and 4 Ca (2 at 2.96 and 2 at 3.09 Å)"}, "shortest_distances_of_other_pairs_Å": {"Ca–Ca": 3.6}, "lowest_mixture_of_other_formulas": [{"formula": "CaIrP", "space_group": "P2_13", "share_of_atoms": 0.5, "formation_energy_eV_per_atom": -1.132, "structure_is_by_analogy": true}, {"formula": "CaPdP", "space_group": "Pmc2_1", "share_of_atoms": 0.5, "formation_energy_eV_per_atom": -1.133, "structure_is_by_analogy": true}], "energy_above_that_mixture_meV_per_atom": 58}, "structure": {"cell": {"a": 4.338, "b": 8.278, "c": 6.55}, "sites": [["Ca", "2a", 0, 0.0907, 0], ["Ca", "2a", 0, 0.3665, 0.4551], ["Ir", "2b", 0.5, 0.1563, 0.6857], ["Pd", "2b", 0.5, 0.333, 0.0871], ["P", "2b", 0.5, 0.1097, 0.3305], ["P", "2b", 0.5, 0.4198, 0.7554]], "relaxed_in": "r²SCAN", "before_relaxation": {"source": "a calculated one, made by putting other elements into a structure from the Materials Project or the Crystallography Open Database and relaxing it with the learned potential PET-OMat", "space_group": "Pmc2_1", "cell": {"a": 4.364, "b": 8.36, "c": 6.563}, "sites": [["Ca", "2a", 0, 0.0881, 0], ["Ca", "2a", 0, 0.364, 0.4541], ["Ir", "2b", 0.5, 0.1545, 0.6855], ["Pd", "2b", 0.5, 0.3367, 0.0878], ["P", "2b", 0.5, 0.1123, 0.3269], ["P", "2b", 0.5, 0.418, 0.7536]]}}, "notes_on_the_results": {"notes": ["Through its 4 P, Ca1 shares edges with 6 Ca and 2 Ir, and corners with 8 Ca (Ca–P–Ca 135 to 142°), 4 Ir and 4 Pd. Through its 6 P, Ca2 shares faces with 2 Ca, edges with 4 Ca, 2 Ir and 4 Pd, and corners with 8 Ca (Ca–P–Ca 135 to 152°), 4 Ir and 2 Pd. Through its 3 P, Ir shares edges with 4 Ca, and corners with 8 Ca, 2 Ir (Ir–P–Ir 123°) and 4 Pd. Through its 3 P, Pd shares edges with 4 Ca, and corners with 6 Ca, 4 Ir and 2 Pd (Pd–P–Pd 137°).", "The formation energy is relative to fcc Ca, fcc Ir, fcc Pd (ferromagnetic in r²SCAN, unlike the real metal; the moments lower that metal by about 10 meV per Pd atom) and black P (measured enthalpies usually start from red P or else from white P, which lies higher).", "No lower state came from starting with parallel or opposed spins."]}, "run_times": {"relaxation_and_ground_state": ["The learned potential PET-MAD, first guess at the structure, which DFT may not use (12 atoms): 12 s on 4 vCPUs (AMD EPYC).", "r²SCAN single point, 8 runs (12 atoms): from 17 s (144 k-points, light settings) to 40 s (144 k-points, spin-polarised, light settings) on 4 vCPUs (AMD EPYC), summing to 3.8 min.", "r²SCAN single point, 5 runs (spin-polarised, light settings): from 14 s (12 atoms, 144 k-points) to 28 s (24 atoms, 80 k-points) on 16 vCPUs (AMD EPYC), summing to 1.9 min.", "r²SCAN relaxation (12 atoms, 144 k-points, 6 steps): 13 s on 16 vCPUs (AMD EPYC).", "r²SCAN single point with band energies (12 atoms, 200 k-points, bands at 198 k-points): 18 s on 16 vCPUs (AMD EPYC).", "r²SCAN single point with density of states (12 atoms, 108 k-points, 864-point k-mesh for the density of states): 19 s on 16 vCPUs (AMD EPYC).", "r²SCAN+SOC single point with density of states (12 atoms, 108 k-points, 864-point k-mesh for the density of states): 67 s on 16 vCPUs (AMD EPYC).", "Together these used 77 vCPU-minutes."]}}